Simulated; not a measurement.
{"formula": "Pb4Hf2Sb2O13", "space_group": "Imm2", "property": "refractive index and optical absorption", "method": {"name": "r²SCAN by independent particles, moved to HSE06's gap, without excitons, local fields, phonons or spin–orbit coupling", "program": "dft", "known_error": "In our tests on 54 crystals with direct gaps over 1.2 eV, it missed the refractive index measured below the gap by 3% on average, while Abbe numbers were about a quarter too high, and absorption near the edge was often only half the measured."}, "notes": ["If p, d or f levels of Pb and Sb form a band edge, spin–orbit coupling mixes them, which can brighten a weak or forbidden transition, though not one that parity forbids.", "The onsets share the error of HSE06's gap. In our tests on 31 oxides and halides of Zn, Cd, Ga, In, Ge, Sn or Sb, HSE06's gap was nearly always narrower than the measured one, by 0.55 eV on average.", "The remaining notes are on the crystal's structure and ground state.", "The gap in r²SCAN is typically 20 to 30% too narrow, by our tests.", "With spin–orbit coupling a gap in r²SCAN is usually too narrow, so it needn't be nearer the real one than the gap without."], "caution": "Some of these results are doubtful; see the notes after them.", "structure": {"cell": {"a": 7.527, "b": 7.56, "c": 10.646}, "sites": [["Pb", "4c", 0.2468, 0, 0], ["Pb", "4d", 0, 0.2513, 0.2533], ["Hf", "4d", 0, 0.2515, 0.7524], ["Sb", "4c", 0.2507, 0, 0.5022], ["O", "2a", 0, 0, 0.1311], ["O", "2a", 0, 0, 0.435], ["O", "2a", 0, 0, 0.8356], ["O", "2b", 0, 0.5, 0.0674], ["O", "2b", 0, 0.5, 0.6779], ["O", "8e", 0.2014, 0.3127, 0.8785], ["O", "8e", 0.2039, 0.1892, 0.626]], "relaxed_in": "r²SCAN", "starting_structure": "a calculated one from the Materials Project"}, "values": {"refractive_index_at_long_wavelengths": 2.19, "electronic_permittivity": 4.81, "refractive_index_at_589_nm": 2.27, "birefringence_at_long_wavelengths": 0.002, "birefringence_at_589_nm": 0.004, "abbe_number": null, "onset_of_direct_absorption_at_1_per_μm_eV": 3.53, "onset_above_band_gap_eV": 1.08, "onset_of_direct_absorption_at_10_per_μm_eV": 4.18, "direct_absorption_at_589_nm_per_μm": 0, "efficiency_of_an_ideal_solar_cell_0.5_μm_thick_by_direct_absorption_percent": 0.9}, "ground_state": {"method": "r²SCAN", "program": "dft", "energy_above_hull_meV_per_atom": 0, "magnetic_order": "none"}, "notes_on_the_results": {"notes": ["Every transition is moved up by 0.82 eV, which makes the least direct gap 3.32 eV, as in HSE06. The band gap in HSE06 is 2.45 eV, and without phonons nothing is absorbed between the two.", "The transition across r²SCAN's least direct gap, at Γ, is weak: its Kane energy 2|p|²/m is 0.20 eV, as a mean over polarisations (0.00 along a, 0.59 along b and 0.00 along c). The first transition at that point whose mean Kane energy is 1 eV or more lies 0.29 eV higher.", "The polarisations' onsets lie close together: their spread, from where one reaches 1 per μm to where all do, is 0.04 eV.", "Up to 10 eV, the mean ε₂, smoothed by 0.1 eV, has peaks of 1.3 at 4.4 eV, 6.8 at 6.0 eV and 7.3 at 7.1 eV.", "The mean index rises by 0.0594 from 656 to 486 nm, for an Abbe number of 21.3, which doesn't count, since with phonons the crystal would absorb some of that light across its indirect gap.", "Sunlight (AM1.5G) offers 6.8 mA/cm² above the band gap of 2.45 eV, of which a film 500 nm thick on a mirror, with no reflection at its front, absorbs 0.4 by direct transitions. With only the radiative loss of a perfect absorber with that gap, a film's efficiency would be 0.9%. With so indirect a gap a real film also absorbs with a phonon's help, as silicon does, and could be far more efficient.", "Spin–orbit coupling, which is left out, narrows the least direct gap by 0.13 eV, and may move the onsets by as much."]}, "run_times": {"this_property": ["HSE06 single point with band energies (21 atoms, 3×3×3 k-mesh, bands at 5 k-points): 22 s on 16 vCPUs (AMD EPYC).", "r²SCAN single point with independent-particle optics (21 atoms, 72 k-points, 36-point k-mesh for the optics, 183 bands, k·p interpolation between the k-points): 52 s on 4 vCPUs (AMD EPYC).", "r²SCAN single point with independent-particle optics (21 atoms, 72 k-points, 1 k-point for the optics, 44 empty bands): 27 s on 4 vCPUs (AMD EPYC).", "Together these used 11 vCPU-minutes."]}}